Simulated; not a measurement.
{"formula": "CrOCl", "space_group": "Pmmn", "property": "relaxed structure and ground state", "method": {"name": "optB86b-vdW", "program": "VASP 6.6.1", "in_general": "The crystal is relaxed with density functional theory in VASP, a plane-wave PAW code, using optB86b-vdW, a nonlocal van der Waals functional, with spin. DFT starts from a learned potential's guess (PET-MAD or PET-OMat) where that lies near the starting structure, and from the starting structure too where the guess goes far. A few collinear magnetic orders are tried wherever a moment survives, and the relaxation keeps the starting symmetry unless such an order lowers it. All this is at 0 K, for perfectly ordered crystals, without zero-point energy, spin–orbit coupling or a Hubbard U. VASP gives the energies, forces and stresses, and our own optimiser moves the atoms and the cell, with the stress corrected for the finite cutoff.", "caveats": ["This functional's exchange is a GGA's, which makes a magnetic insulator's gap far too narrow, or closes it. In our test rev-vdW-DF2 gave NiCl₂ 1.0 eV, where HSE06 gave 4.2."]}, "notes": ["This functional's exchange is a GGA's, which makes a magnetic insulator's gap far too narrow, or closes it. In our test rev-vdW-DF2 gave NiCl₂ 1.0 eV, where HSE06 gave 4.2."], "caution": "Some of these results are doubtful; see the notes after them.", "values": {"volume_Å3_per_atom": 15.73, "density_g_per_cm3": 3.64, "formation_energy_eV_per_atom": -1.749, "band_gap_eV": 1.2, "least_direct_gap_eV": 1.26, "magnetic_order": "antiferromagnetic", "net_spin_moment_μB_per_formula_unit": 0.0, "largest_atomic_spin_moment_μB": 2.35}, "structure": {"origin_choice": 2, "cell": {"a": 3.162, "b": 3.858, "c": 7.736}, "sites": [["Cr", "2a", 0.25, 0.25, 0.1091], ["O", "2b", 0.25, 0.75, 0.056], ["Cl", "2b", 0.25, 0.75, 0.672]], "relaxed_in": "optB86b-vdW", "starting_structure": "a calculated one from the Materials Project", "before_relaxation": {"space_group": "Pmmn", "origin_choice": 2, "cell": {"a": 3.19, "b": 3.867, "c": 7.952}, "sites": [["Cr", "2a", 0.25, 0.25, 0.106], ["O", "2b", 0.25, 0.75, 0.0522], ["Cl", "2b", 0.25, 0.75, 0.6814]]}}, "notes_on_the_results": {"notes": ["Relaxed CrOCl: space group Pmmn, 6 atoms in the primitive cell, 15.73 Å³ per atom, 3.64 g/cm³", "Neighbours: Cr has 4 O (2 at 1.97 and 2 at 2.03 Å) and 2 Cl at 2.32 Å [CrO₄Cl₂ octahedron, angles 82 to 102°]. O has 4 Cr (2 at 1.97 and 2 at 2.03 Å). Cl has 2 Cr at 2.32 Å (86° apart). The shortest Cr–Cr distance is 3.01 Å.", "The strongest bonds, judged by their lengths, form layers, and the shortest contact between those is Cl–Cl at 3.65 Å.", "Formation energy: −1.749 eV per atom, from antiferromagnetic bcc Cr (space group Im-3m), O₂ molecules and Cl₂ molecules.", "Magnetism: antiferromagnetic, with no net moment. Spins are opposed in half of the Cr–Cr pairs at 3.01 Å and in all at 3.16 Å. The spins form alternating (102) layers, 2.4 Å apart. The pairs that O bridges at over 140° are Cr–O–Cr at 3.86 Å (156°), all parallel. The moments within atomic spheres, whose radii are about 0.4 of each atom's shortest bond and so grow with it, are Cr ±2.35 μB.", "This is the lowest state found from ten collinear starts. On the structure relaxed from parallel spins, rougher runs with fewer k-points give the states these energies in meV per Cr, by the share of Cr–Cr pairs that are opposed: 1/4 at 3.02 Å, none at 3.85 Å and 1/4 at 6.54 Å, −2.2; this order (half at 3.02 Å, none at 3.85 Å and half at 6.54 Å), −1.0; parallel, 0; none at 3.02 Å, none at 3.85 Å and all at 6.54 Å, +0.9; half at 3.02 Å, all at 3.85 Å and half at 6.54 Å, +32. With each relaxed and with the full k-points, this state lies 4.9 meV per Cr below parallel spins. The order that is lowest in the list ends 0.4 meV per Cr above this one. The list leaves out further states, from +8.6 up.", "By our own fit to the orders' energies, the couplings compete. So a non-collinear order, which this search leaves out, is likely to be lower.", "This order strains the crystal by up to 0.2% and shifts atoms by up to 0.02 Å, which is averaged out in the structure above.", "Band gap (optB86b-vdW): 1.20 eV, indirect. The least direct gap is 1.26 eV. That is in the zone of the magnetic cell, which is twice as large as the crystal's primitive cell and folds its bands."]}, "run_times": {"this_calculation": ["VASP, optB86b-vdW single point, 14 runs: from 22 s (6 atoms, 48 k-points, spin-polarised, light settings) to 94 s (12 atoms, 40 k-points, spin-polarised, light settings) on 16 vCPUs, summing to 13 min.", "VASP, optB86b-vdW single point, 2 runs (24 atoms, spin-polarised, light settings): 2.7 min (24 k-points) and 3.9 min (32 k-points) on 32 vCPUs (AMD EPYC).", "The learned potential PET-OMat, finite-difference Hessian to precondition DFT's relaxation, 8 runs: from 7 s (6 atoms) to 12 s (12 atoms) on 4 vCPUs (AMD EPYC), summing to 79 s.", "VASP, optB86b-vdW relaxation, 7 runs (spin-polarised): from 2.1 min (6 atoms, 96 k-points, 3 steps) to 10 min (12 atoms, 120 k-points, 3 steps) on 16 vCPUs (AMD EPYC), summing to 32 min.", "VASP, optB86b-vdW relaxation, 2 runs (24 atoms, spin-polarised): 18 min (24 k-points, 5 steps) and 19 min (60 k-points, 3 steps) on 32 vCPUs (AMD EPYC).", "VASP, optB86b-vdW single point with band energies (12 atoms, 120 k-points, bands at 154 k-points, spin-polarised): 6.6 min on 16 vCPUs (AMD EPYC).", "Together these used 37 vCPU-hours."]}}